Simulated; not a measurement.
{"conductor": "NiSi (MnP type)", "space_group": "Pnma", "boundary": "(111) twin boundary", "disorientation_deg": 83, "guest": "S in place of Si", "series": ["The resistance that guests add to the (111) twin boundary of NiSi (MnP type)", "The resistance that S adds to conductors' grain boundaries"], "method": "Landauer transmission at zero bias between two semi-infinite perfect crystals, from plane-wave PAW DFT in our DFT code, in r²SCAN, PBEsol and LAK (the meta-GGA of Lebeda, Aschebrock and Kümmel), all on one structure. The junction's potential comes from a slab of 160 atoms, with about 15 Å or more of each crystal, k-points that span 38 Å or more, a Gaussian smearing of 0.1 eV and no search for lower electronic states. Each crystal's potential comes from a bulk run of its own. The plane waves fade out smoothly around 480 eV in r²SCAN, 360 eV in PBEsol and 570 eV in LAK. The conductance per area, G, is averaged over the electrons' energies at 300 K, with the atoms at rest, and is summed over 641 inequivalent k-points in r²SCAN, which the program refined. With G₁ and G₂ the perfect crystals' ballistic conductances, the specific resistance is 1/G − (1/G₁ + 1/G₂)/2, a formula that takes the arriving electrons' directions to be randomised. 1 fΩ m² is 10⁻¹⁵ Ω m². Those sizes and methods are of the cell with 2.63 guests per nm². The clean boundary has the same cutoffs, in its own repeat.", "structure_found_by": "The clean boundary is flat, ordered and at 0 K. 1,863 trials on interatomic potentials, ranked by the learned potential PET-MAD, proposed its forms, at the crystal's own composition. r²SCAN relaxed the best in a periodic bicrystal, whose boundaries are about 13 Å apart, and this is the lowest that ended soundly, or the simplest that ties with it. It was then set between two perfect crystals at r²SCAN's lattice, which were held at the offset of that bicrystal's grains, and r²SCAN relaxed the 20 Å between them again, in a slab with about 7 Å or more of each. At 0.88 guests per nm², a learned potential proposed the guest's sites, r²SCAN relaxed 5 of them, and the lowest sound one was taken. Each denser cell starts from that site in a smaller repeat, with no new search, so it needn't be the lowest form at its coverage, and whether it would form wasn't calculated. Every cell was relaxed as a bicrystal with guests at one of its two boundaries, whose grains could part and slide, and then between perfect crystals as the clean one was. The guests are an ordered array, and not a random one. The dilute guest had no moment over 0.1 μB, so no cell has spin.", "tests": "On 15 ordered grain boundaries in 11 conductors, 25 Å of each crystal in the slab changed the resistance by at most 0.5%. Relaxing a region about 10 Å thicker around each of those boundaries changed its resistance by at most 2%. As a second code, SIESTA with TBtrans repeated 200 of our smaller ordered boundaries in PBEsol, on the same structures and by the same formula. Of those, 95 had a guest, and 183 were drawn at random. It gave no result on 2 more. Our DFT code's whole resistance differed from SIESTA's by a median 1.3%, and by at most 20%. In seven null tests, in which the guest was the host's own atom in a shaken supercell, the resistance came within 1.5% of the clean boundary's, and our margin for a real change is twice that. Without the refined run, what the guests add in the main method moved by a median 0.2% of the clean boundary's resistance, and by at most 3%, in 51 cells of 19 cases. A null test at copper's coherent twin was then 3.6% off, so without that run the margin is 7% at a boundary that reflects under a tenth.", "lab_check": "We found no usable measurement of what a known amount of an impurity adds to a boundary's resistance. On elemental metals' clean boundaries this method missed its lab check, as in earlier studies, since real polycrystals resisted up to several times as much.", "the_dilute_site": {"about": "In r²SCAN, PBEsol and RPBE, on r²SCAN's structures, scaled to each method's lattice, at a fixed length and at 0 K. A negative energy favours the boundary over the guest's lowest such site in the bulk. In 20 tests, twice the area moved such an energy by about 0.04 eV on average (3 to 6% of the mean size), and by 0.2 eV at most. The lab check above isn't of these energies.", "sort": "in place of Si", "distance_from_the_boundary's_plane_A": 1.04, "segregation_energy_eV": {"r²SCAN": -0.56, "PBEsol": -0.55, "RPBE": -0.49}}, "by_coverage": [{"guests_per_nm2": 0.88, "guests'_spacing_along_their_rows_and_between_those_A": [10.1, 11.3], "doubts": ["Some of these results are doubtful; see the notes after them."], "results": {"r²SCAN": {"specific_resistance_fOhm_m2": 1.56, "conductance_per_fOhm_m2": 0.3131, "perfect_crystal's_ballistic_conductance_per_fOhm_m2": 0.612, "percent_of_channels_reflected": 48.9, "program's_estimate_of_the_k_sum's_error_in_the_conductance_percent": 0.8}, "PBEsol": {"specific_resistance_fOhm_m2": 1.49, "conductance_per_fOhm_m2": 0.3225, "perfect_crystal's_ballistic_conductance_per_fOhm_m2": 0.621, "percent_of_channels_reflected": 48.1, "program's_estimate_of_the_k_sum's_error_in_the_conductance_percent": 0.7}, "LAK": {"specific_resistance_fOhm_m2": 1.62, "conductance_per_fOhm_m2": 0.3059, "perfect_crystal's_ballistic_conductance_per_fOhm_m2": 0.607, "percent_of_channels_reflected": 49.6, "program's_estimate_of_the_k_sum's_error_in_the_conductance_percent": 0.7}}, "clean_boundary's_specific_resistance_fOhm_m2": {"r²SCAN": 1.55, "PBEsol": 1.47, "LAK": 1.63}, "added_resistance_fOhm_m2": {"r²SCAN": 0.01, "PBEsol": 0.02, "LAK": 0.0}, "added_as_percent_of_the_clean": {"r²SCAN": 0, "PBEsol": 1, "LAK": 0}, "agreement": "The change is within our margin of 3% in every method.", "in_r²SCAN": {"guest's_neighbours_within_1.25_times_its_shortest_bonds_A": {"Si": [2.18, 2.72], "Ni": [2.21, 2.29, 2.32, 2.36, 2.55]}, "widening_over_the_clean_boundary_A": 0.0, "grains'_slide_from_the_start_A": 0.01, "largest_change_in_a_distance_under_3.5_A_from_the_start_A": 0.03, "guest's_Bader_charge_e": "left out, as the program doubted its basins"}, "notes_on_the_results": {"doubts": ["In r²SCAN and PBEsol and LAK this cell or the clean one lacks the second, refined self-consistent run, so their difference is less sure."]}}, {"guests_per_nm2": 2.63, "guests'_spacing_along_their_rows_and_between_those_A": [6.1, 6.2], "doubts": ["Some of these results are doubtful; see the notes after them."], "results": {"r²SCAN": {"specific_resistance_fOhm_m2": 1.79, "conductance_per_fOhm_m2": 0.2919, "perfect_crystal's_ballistic_conductance_per_fOhm_m2": 0.612, "percent_of_channels_reflected": 52.3, "program's_estimate_of_the_k_sum's_error_in_the_conductance_percent": 0.7}, "PBEsol": {"specific_resistance_fOhm_m2": 1.71, "conductance_per_fOhm_m2": 0.3014, "perfect_crystal's_ballistic_conductance_per_fOhm_m2": 0.621, "percent_of_channels_reflected": 51.5, "program's_estimate_of_the_k_sum's_error_in_the_conductance_percent": 0.7}, "LAK": {"specific_resistance_fOhm_m2": 1.86, "conductance_per_fOhm_m2": 0.285, "perfect_crystal's_ballistic_conductance_per_fOhm_m2": 0.607, "percent_of_channels_reflected": 53.0, "program's_estimate_of_the_k_sum's_error_in_the_conductance_percent": 0.8}}, "clean_boundary's_specific_resistance_fOhm_m2": {"r²SCAN": 1.55, "PBEsol": 1.47, "LAK": 1.63}, "added_resistance_fOhm_m2": {"r²SCAN": 0.24, "PBEsol": 0.24, "LAK": 0.23}, "added_as_percent_of_the_clean": {"r²SCAN": 15, "PBEsol": 16, "LAK": 14}, "agreement": "All 3 methods with a value have it raise the resistance, by 14% to 16%.", "in_r²SCAN": {"guest's_neighbours_within_1.25_times_its_shortest_bonds_A": {"Si": [2.18, 2.74], "Ni": [2.22, 2.29, 2.32, 2.37, 2.51]}, "widening_over_the_clean_boundary_A": 0.0, "grains'_slide_from_the_start_A": 0.03, "largest_change_in_a_distance_under_3.5_A_from_the_start_A": 0.09, "guest's_Bader_charge_e": -0.99}, "notes_on_the_results": {"doubts": ["In r²SCAN and PBEsol and LAK this cell or the clean one lacks the second, refined self-consistent run, so their difference is less sure."]}}], "the_boundary": {"about": "In r²SCAN, for the clean boundary in the periodic bicrystal. A bond joins unlike atoms within 2.94 Å. An atom is disturbed if its neighbours lie, as a root mean square, over a tenth of the shortest bond from their places in either grain.", "lattice_constants_A": [5.111, 3.345, 5.569], "energy_J_m2": 0.748, "excess_volume_A3_per_A2": 0.21, "repeat's_area_A2": 38.1, "the_boundary's_plane_is": "a mirror", "disturbed_atoms_per_nm2": 36.8, "net_bonds_missing_per_nm2": 10.5, "shortest_distances_A": {"bicrystal": {"Ni–Ni": 2.59, "Ni–Si": 2.23, "Si–Si": 2.27}, "bulk": {"Ni–Ni": 2.64, "Ni–Si": 2.26, "Si–Si": 2.65}}}, "structure_at_2.63_guests_per_nm2": {"guest's_place_among_the_atoms_between_counted_from_0": 30, "repeat_in_the_plane_A": [[6.1081, 0.0, 0.0], [-1.8314, 6.2326, 0.0]], "lower_crystal": {"fills_the_heights_below_A": 2.606, "vectors_A": [[6.1081, 0.0, 0.0], [-1.8314, 6.2326, 0.0], [-1.8314, 1.2567, 2.5006]], "atoms_A": [["Ni", -0.743, -0.002, 2.472], ["Ni", 0.414, 3.723, 3.684], ["Ni", 2.552, 3.744, 5.24], ["Ni", 1.395, 0.018, 4.028], ["Si", -0.012, 3.226, 1.386], ["Si", -0.318, 1.546, 4.242], ["Si", 1.82, 0.516, 6.326], ["Si", 2.127, 2.196, 3.469]]}, "atoms_between_A": [["Ni", 4.387, 2.481, 2.736], ["Si", 2.132, 2.188, 3.47], ["Ni", 0.416, 3.716, 3.685], ["Si", 1.825, 5.48, 3.825], ["Si", 4.265, 4.477, 3.879], ["Ni", 1.4, 0.012, 4.03], ["Si", -0.313, 1.539, 4.241], ["Ni", 3.542, 1.241, 4.971], ["Ni", 2.553, 3.734, 5.24], ["Si", 0.298, 3.449, 5.971], ["Ni", -1.417, 4.969, 6.176], ["Si", 1.822, 0.503, 6.321], ["Si", 2.436, 5.724, 6.411], ["Ni", 5.668, 1.267, 6.53], ["Si", 3.96, 2.792, 6.738], ["Ni", 1.704, 2.504, 7.461], ["Ni", 0.707, 4.985, 7.756], ["Si", 4.559, 4.678, 8.458], ["Ni", 4.681, -0.013, 8.722], ["Si", 0.0, 1.755, 8.828], ["Si", 2.454, 0.779, 8.846], ["Ni", 3.867, 2.517, 9.031], ["Si", 2.138, 4.033, 9.235], ["Ni", -0.16, 3.707, 10.019], ["Ni", 0.763, -0.009, 10.186], ["Si", 2.847, 5.874, 11.025], ["Ni", 2.872, 1.119, 11.146], ["Si", 0.62, 1.953, 11.361], ["Si", 4.205, 2.92, 11.407], ["Ni", 2.033, 3.711, 11.48], ["S", 0.253, 5.265, 11.683], ["Ni", 5.056, 1.181, 12.7], ["Ni", 4.114, 4.857, 12.722], ["Si", 0.443, 5.215, 13.854], ["Si", 0.662, 1.926, 14.015], ["Si", 4.314, 2.933, 14.021], ["Ni", 2.104, 3.638, 14.032], ["Ni", 2.891, 1.151, 14.292], ["Si", 2.809, 5.851, 14.373], ["Ni", -1.084, 6.176, 15.174], ["Ni", -0.128, 3.673, 15.434], ["Si", 2.158, 4.019, 16.23], ["Ni", 3.869, 2.497, 16.386], ["Si", 2.463, 0.722, 16.535], ["Si", 0.012, 1.704, 16.585], ["Ni", 2.871, 6.195, 16.708], ["Si", 4.592, 4.661, 16.948], ["Ni", 0.734, 4.951, 17.694], ["Ni", 1.719, 2.459, 17.955], ["Si", 3.981, 2.759, 18.672], ["Ni", 5.691, 1.232, 18.892], ["Si", 2.463, 5.697, 19.019], ["Si", 1.84, 0.468, 19.098], ["Ni", -1.393, 4.933, 19.242], ["Si", 0.315, 3.404, 19.455], ["Ni", 2.576, 3.704, 20.177], ["Ni", 3.556, 1.213, 20.444], ["Si", -0.299, 1.505, 21.18], ["Ni", -0.414, 6.211, 21.39], ["Si", 4.285, 4.445, 21.539], ["Si", 1.841, 5.45, 21.596], ["Ni", 0.435, 3.682, 21.737], ["Si", 2.149, 2.156, 21.948], ["Ni", 4.403, 2.45, 22.685]], "upper_crystal": {"fills_the_heights_above_A": 22.815, "vectors_A": [[-6.1081, 0.0, 0.0], [1.8314, -6.2326, 0.0], [1.8314, -1.2567, 2.5006]], "atoms_A": [["Ni", 5.016, 6.225, 15.179], ["Ni", 3.859, 2.499, 16.391], ["Ni", 1.72, 2.479, 17.947], ["Ni", 2.877, 6.204, 16.735], ["Si", 4.284, 2.997, 14.093], ["Si", 4.59, 4.677, 16.95], ["Si", 2.452, 5.707, 19.034], ["Si", 2.145, 4.026, 16.177]]}}, "run_times": ["r²SCAN relaxation between two leads, in our DFT code (110 atoms): 18 s on one H200.", "r²SCAN relaxation of a bicrystal and its third vector, in our DFT code, 4 runs (80 to 240 atoms): 52 to 411 s each on 32 vCPUs (AMD EPYC, AMD EPYC 9755).", "r²SCAN relaxation between two leads, in our DFT code, 2 runs (110 to 330 atoms): 260 to 978 s each on 32 vCPUs (AMD EPYC 9755, Intel Xeon).", "r²SCAN transmission in our DFT code (480 atoms): 628 s on one H100.", "PBEsol transmission in our DFT code (480 atoms): 429 s on one H100.", "LAK transmission in our DFT code (480 atoms): 733 s on one H100.", "r²SCAN transmission in our DFT code, 2 runs (160 atoms): 1,703 to 1,984 s each on 32 vCPUs (AMD EPYC, AMD EPYC 9755).", "PBEsol transmission in our DFT code, 2 runs (160 atoms): 1,133 to 1,238 s each on 32 vCPUs (Intel Xeon).", "LAK transmission in our DFT code, 2 runs (160 atoms): 3,006 to 3,404 s each on 32 vCPUs (AMD EPYC 9755, Intel Xeon)."]}